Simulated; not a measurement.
{"formula": "RbF", "space_group": "Fm-3m", "property": "the electronic and static permittivities, Born charges and optical vibrations at Γ", "method": {"name": "the dielectric response, starting from the crystal as relaxed in r²SCAN+D4", "program": "our DFT code", "run_in": "r²SCAN+D4", "as_run": ["Our DFT code calculated the response to a field by perturbation theory in r²SCAN, and the vibrations at Γ from displacements in r²SCAN+D4, for the relaxed crystal."], "by_quantity": ["birefringence: r²SCAN, of the electrons alone, at long wavelengths; in size", "electronic permittivity: r²SCAN", "refractive index: r²SCAN, of the electrons alone, at long wavelengths"], "in_general": "Perturbation theory gives the electronic permittivity and, except in most magnets, the Born charges. Where it can't take the ground state's functional, another stands in. Harmonic vibrations give the ions' part. Against measurements, r²SCAN's electronic permittivity was typically 5% off (HSE06's 2%), at worst 31% high or 66% low, and the top frequency 3%. Across 120 crystals, r²SCAN's static permittivity was typically 4% off below 20, and 21% above. Our DFT code gives the electrons' response and force constants. A repeat uses VASP. Our own scripts take slopes where runs give only forces or Berry phases, impose symmetry and sum rules, find the modes, and apply Gonze and Lee's formulas."}, "notes": ["Our DFT code calculated the response to a field by perturbation theory in r²SCAN, and the vibrations at Γ from displacements in r²SCAN+D4, for the relaxed crystal."], "structure": {"cell": {"a": 5.623}, "sites": [["Rb", "4a", 0, 0, 0], ["F", "4b", 0.5, 0.5, 0.5]], "relaxed_in": "r²SCAN+D4", "starting_structure": "a measured one from the Crystallography Open Database"}, "values": {"electronic_permittivity": "2.04 (in r²SCAN)", "static_permittivity": 6.0, "refractive_index": "1.43 (in r²SCAN)", "birefringence": "0 (in r²SCAN)", "lowest_optical_vibration_at_Γ_in_cm⁻¹": 160, "highest_vibration_at_Γ_without_the_longitudinal_shift_in_cm⁻¹": 160, "highest_vibration_at_Γ_with_the_longitudinal_shift_in_cm⁻¹": 275}, "notes_on_the_results": {"notes": ["Electronic permittivity ε∞, with the ions held: 2.04. Well below the gap and above the vibrations, the mean gives a refractive index of 1.430.", "Born charges in e, as means over directions: Rb +1.20, F −1.20.", "Static permittivity, with the ions free and the cell held: 6.01. The ions' part comes from the vibration at 160 cm⁻¹, whose kinetic energy is 82% F and 18% Rb.", "Optical vibrations at Γ, without the longitudinal shift, in cm⁻¹: 160* (×3). Those marked * are infrared-active. With the field that a long polar wave brings, the highest frequency in any direction is 275 cm⁻¹."]}, "run_times": {"this_calculation": ["Our DFT code, r²SCAN+D4 finite-difference Γ-point phonons with their ground state (2 atoms, 6×6×6 k-mesh): 5 s on 4 vCPUs (Intel Xeon).", "Our DFT code, r²SCAN DFPT permittivity and Born charges with their ground state (2 atoms, 6×6×6 k-mesh): 2 s on 4 vCPUs (Intel Xeon).", "Together these used 28 vCPU-seconds."]}}